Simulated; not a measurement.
{"formula": "La6MnSb2", "space_group": "P-62m", "property": "Bader charges", "method": {"name": "r²SCAN+rVV10, with Bader's analysis of the density", "program": "our DFT code", "known_error": "In our tests on over 100 crystals, our DFT code's and VASP's mean charges of an element differed by 0.01 e in the median, and by about 0.3 e at most, in perchlorates, where our DFT code's match a calculation with all the electrons."}, "notes": ["Sites are numbered by element in the order of the structure's list, and are given only where an element's atoms differ by 0.05 e or more.", "A Bader charge is not an oxidation state: in a salt it's usually smaller, and in an alloy it also counts how the atoms share the space.", "Our own script averages the atoms' charges, and gives any maximum of the density on a bond between two like atoms of a non-metal or metalloid to those atoms.", "Electrons between the atoms, as in an electride, count as an atom's unless the density has a maximum there.", "The values leave out spin–orbit coupling.", "The remaining notes are on the crystal's structure and ground state.", "r²SCAN+rVV10 can give a metal moments that are too large, or that the real one lacks, and can choose the wrong order."], "caution": "The crystal's structure or ground state is in some doubt; see the notes after the results.", "values": {"mean_charges_e": {"La": 0.88, "Mn": -1.64, "Sb": -1.83}, "charges_of_unlike_sites_e": {"La1": 1.03, "La2": 0.74}, "mean_basin_volumes_Å3": {"La": 29.5, "Mn": 32.8, "Sb": 42.4}}, "structure": {"cell": {"a": 8.626, "c": 4.568}, "sites": [["La", "3f", 0.4146, 0, 0], ["La", "3g", 0.7576, 0, 0.5], ["Mn", "1a", 0, 0, 0], ["Sb", "2d", "1/3", "2/3", 0.5]], "relaxed_in": "r²SCAN+rVV10", "starting_structure": "a calculated one from the Alexandria database"}, "ground_state": {"method": "r²SCAN+rVV10", "program": "our DFT code", "energy_above_hull_meV_per_atom": 33, "magnetic_order": "ferrimagnetic", "kind_of_order_is_decided_in_this_method": false}, "repeats": [{"of": "Bader's analysis", "report": ["The program critic2 divided VASP's r²SCAN+rVV10 density of our DFT code's structure among the atoms by Bader's method.", "Bader charges, in e, as each element's mean: La +0.87, Mn −1.60 and Sb −1.82.", "Where an element's atoms differ, their charges by site are: La1 +1.02 and La2 +0.72."]}], "notes_on_the_results": {"notes": ["The remaining notes are on the crystal's structure and ground state.", "The magnetic order is undecided, since the lowest states are too close to rank with confidence."]}, "run_times": {"this_property": ["Our DFT code, r²SCAN+rVV10 single point with Bader charges (9 atoms, 396 k-points, spin-polarised): 2.3 min on 16 vCPUs (Intel Xeon)."]}}